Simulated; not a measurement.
{"material": "Er₂Pt on α-Ga₂O₃(0001)", "family": "contacts to zinc oxide and gallium oxide", "design": {"semiconductor": "alpha-Ga2O3", "face": "(0001)", "contact": "Er2Pt"}, "name": "Er₂Pt on α-Ga₂O₃(0001)", "semiconductor": "alpha-Ga2O3", "semiconductor_face": "(0001)", "contact": "Er2Pt", "contact_structure": "relaxed from COD 1524412", "contact_space_group": "Pnma", "spin": "none, so any magnetic order is left out", "terminating_element": null, "segregated_element": null, "method": "Periodic cells of alternating semiconductor and contact, each with two interfaces and its own orientation of the contact, which takes the strain. The learned potential PET-MAD chose each cell's endings and arrangement. Our DFT code then relaxed all but the semiconductor's middle in r²SCAN (PAW, 480 eV). That build's own runs of the bulk crystals set its energies and levels against tables of the crystals' lattices, energies of formation and HSE06 band edges. A barrier joins r²SCAN's Fermi level to the bulk's HSE06 band edges through the electrostatic potential in that middle, with spin–orbit coupling in the valence edge. It and the interface energy are means of the cell's two interfaces. The interface energy is against the bulk semiconductor and the strained contact, whose strain energy is the learned potential's, at the chemical potentials given, which are in the middle of any range that is left free, and against the pure element for any added atoms. That with no reservoir has each cell at the potentials that favour it least, of those that the two crystals allow. A relaxation has settled once its forces are under 0.12 eV/Å and the next step promises under 0.03 eV, or once they are under 0.35 eV/Å and two steps have gained under 0.03 eV.", "check_against_measurements": {"summary": "This method failed its comparison with measurements on such contacts. Against published electron barriers of 28 contacts on ZnO and β-Ga₂O₃, it was 0.57 eV off (root mean square), and 0.28 eV too low on average. The difference between two contacts was 0.75 eV off, which is worse than the 0.25 eV of predicting none, as it makes barriers vary with the metal far more than measured ones do. Compounds and interface energies are unchecked. That comparison came before the search was made to favour stoichiometric faces, and a rerun of most of its cases was still worse than predicting none. The calculated gaps of ZnO and β-Ga₂O₃ are only 2.50 and 4.19 eV, against a measured 3.35 (as quoted in Allen's thesis, University of Canterbury, 2008) and 4.88 (as quoted by Mock et al., Physical Review B 96, 245205, 2017), so hole barriers are probably too low. So these values are this method's, and aren't known to be a real contact's.", "properties": {}}, "notes": ["the 4f electrons of Er are held in the core, as for a trivalent atom", "every interface is clean and at 0 K; the search lets the outer 3 to 4 Å of each crystal mix, which for a reactive metal can take up most or all of the contact, as that may be only 11 Å thick", "the search is short and can miss the lowest arrangement, and the barriers have no image lowering or band bending", "the k-mesh is shifted to leave out the zone's centre, so states at a band's very edge aren't sampled; a negative barrier means that the Fermi level lies in the band, and its size is rough", "VASP supplied the band edges' small steps from the k-mesh to the true extrema, and the spin–orbit shift", "the learned potential was given Y in place of Er", "in choosing the cells, any more or less O than a stoichiometric face has was priced at whichever end of the semiconductor's range of chemical potentials favours it least"], "caution": "Some of these results are doubtful; see the notes after them.", "electron_barrier_eV": -0.02, "hole_barrier_eV": 4.64, "hse06_band_gap_eV": 4.62, "interface_energy_J_per_m2": -5.44, "interface_energy_with_no_reservoir_J_per_m2": -1.78, "values_are": "means over the cells", "cells_without_a_result": 0, "barrier_standard_error_eV": 0.27, "barrier_standard_error_is": "from the 0.27 eV by which such a contact's cells usually scatter", "chemical_potentials_against_the_elements_eV": {"Ga": -2.59, "O": -1.72, "Er": -0.79, "Pt": -1.59}, "cells": [{"contact_face": "(100)", "contact_strains_percent": [5.8, -0.4], "area_angstrom2": 43.0, "formula": "Er19Ga40O70Pt8", "electron_barrier_eV": -0.02, "hole_barrier_eV": 4.64, "interface_energy_J_per_m2": -5.44, "rough_electron_barriers_at_the_semiconductors_upper_and_lower_faces_from_the_field_in_its_middle_eV": [-0.21, 0.17], "k_mesh": [6, 4, 1], "largest_force_eV_per_angstrom": 0.081, "relaxation_settled": true, "thickest_mixed_layer_angstrom": 2.8, "contact_atoms": 27, "contact_atoms_over_3.6_angstrom_from_the_semiconductors": 11, "structure_from_the_learned_potential": {"lattice_angstrom": [[4.984, 0.0, 0.0], [0.0, 8.633, 0.0], [2.341, -1.953, 40.364]], "species": ["Pt", "Pt", "O", "Er", "O", "O", "Er", "Er", "Er", "O", "O", "O", "O", "O", "Ga", "Ga", "Ga", "Ga", "O", "O", "O", "O", "O", "O", "Ga", "Ga", "Ga", "Ga", "O", "O", "O", "O", "O", "O", "Ga", "Ga", "Ga", "Ga", "O", "O", "O", "O", "O", "O", "Ga", "Ga", "Ga", "Ga", "O", "O", "O", "O", "O", "O", "Ga", "Ga", "Ga", "Ga", "O", "O", "O", "O", "O", "O", "Ga", "Ga", "Ga", "Ga", "O", "O", "O", "O", "O", "O", "Ga", "Ga", "Ga", "Ga", "O", "O", "O", "O", "O", "O", "Ga", "Ga", "Ga", "Ga", "O", "O", "O", "O", "O", "O", "Ga", "Ga", "Ga", "Ga", "O", "O", "O", "O", "O", "O", "Ga", "Ga", "Ga", "Ga", "O", "O", "O", "O", "O", "Er", "Er", "Er", "O", "O", "Pt", "Pt", "Er", "O", "Er", "Er", "Er", "Pt", "Pt", "Er", "Er", "Er", "Er", "Pt", "Pt", "Er", "Er", "Er", "Er"], "cartesian_positions_angstrom": [[2.243, 2.68, -15.552], [4.711, 8.625, -15.3], [2.386, 6.18, -13.858], [2.217, -0.054, -13.669], [2.313, 2.237, -13.474], [0.02, 4.271, -13.29], [4.603, 6.346, -13.237], [4.597, 2.199, -12.979], [2.112, 4.3, -12.212], [2.981, 0.052, -11.622], [1.011, 6.516, -11.521], [0.952, 2.409, -11.242], [3.461, 5.839, -11.333], [3.503, 2.916, -11.13], [2.427, 1.485, -10.411], [2.436, 7.229, -10.273], [4.892, 5.884, -10.132], [4.905, 2.828, -9.697], [1.574, 0.076, -9.332], [4.064, 7.178, -9.098], [1.535, 5.731, -9.092], [3.938, 1.394, -8.998], [4.255, 4.452, -8.951], [1.703, 2.758, -8.87], [4.976, 8.601, -8.22], [2.466, 4.357, -8.13], [2.503, 1.492, -7.51], [-0.002, 5.717, -7.416], [0.756, 7.322, -6.825], [0.748, 1.28, -6.785], [3.444, 0.005, -6.78], [3.226, 5.648, -6.762], [3.286, 3.04, -6.735], [0.993, 4.306, -6.708], [0.011, 2.852, -5.88], [2.484, 7.221, -5.905], [4.974, 0.003, -5.326], [2.502, 4.318, -5.273], [1.73, 8.509, -4.523], [4.224, 1.565, -4.513], [1.517, 2.864, -4.512], [4.237, 4.194, -4.498], [1.729, 5.896, -4.518], [4.014, 7.188, -4.53], [2.492, 1.439, -3.657], [0.0, 5.755, -3.657], [0.0, 2.878, -3.064], [2.492, 7.194, -3.064], [0.757, 4.445, -2.24], [3.249, 2.75, -2.24], [0.979, 1.439, -2.24], [3.249, 0.128, -2.24], [0.757, 7.066, -2.24], [3.471, 5.755, -2.24], [2.492, 4.316, -1.417], [0.0, 0.0, -1.417], [2.492, 1.439, -0.823], [0.0, 5.755, -0.823], [4.228, 1.311, 0.0], [1.736, 3.006, 0.0], [4.005, 4.316, 0.0], [1.736, 5.627, 0.0], [4.228, 7.322, 0.0], [1.513, 8.633, 0.0], [0.0, 2.878, 0.823], [2.492, 7.194, 0.823], [2.492, 4.316, 1.417], [4.984, 8.633, 1.417], [3.249, 5.884, 2.24], [0.757, 4.188, 2.24], [3.471, 2.878, 2.24], [0.757, 1.567, 2.24], [3.249, 8.505, 2.24], [0.979, 7.194, 2.24], [0.0, 5.755, 3.064], [2.492, 1.439, 3.064], [0.0, 2.878, 3.657], [2.492, 7.194, 3.657], [1.724, 2.744, 4.513], [4.233, 4.446, 4.513], [1.515, 5.768, 4.525], [4.229, 7.068, 4.53], [1.738, 0.115, 4.522], [4.008, 1.445, 4.525], [2.49, 4.315, 5.276], [4.987, 8.636, 5.305], [-0.006, 5.767, 5.898], [2.495, 1.427, 5.886], [3.228, 3.017, 6.737], [3.247, 5.637, 6.775], [0.955, 4.335, 6.768], [3.463, 8.623, 6.771], [0.783, 1.283, 6.766], [0.752, 7.3, 6.847], [4.97, 2.856, 7.472], [2.51, 7.19, 7.582], [2.482, 4.344, 8.104], [4.949, 8.608, 8.159], [4.176, 1.571, 8.889], [1.469, 2.961, 8.984], [4.148, 4.24, 9.049], [1.771, 5.857, 9.11], [3.944, 7.203, 9.1], [1.716, 8.532, 9.11], [2.388, 1.526, 9.737], [0.034, 5.762, 9.835], [4.872, 2.878, 10.28], [2.302, 7.242, 10.467], [0.638, 6.969, 11.251], [3.4, 2.144, 11.219], [0.972, 1.596, 11.237], [0.267, 4.365, 11.406], [3.262, 7.556, 11.987], [4.503, 0.576, 12.525], [2.006, 3.136, 12.612], [4.604, 5.855, 12.931], [2.565, 5.112, 13.221], [3.246, 1.799, 13.955], [1.609, 8.045, 14.544], [5.05, 2.926, 14.753], [2.081, 5.422, 15.293], [4.362, 5.704, 15.448], [2.228, 1.752, 15.886], [4.567, 7.694, 16.322], [4.632, 4.144, 17.21], [4.472, 1.319, 18.259], [2.045, 5.503, 18.27], [2.054, 8.321, 18.792], [2.144, 3.094, 19.631], [4.561, 6.14, 19.968], [4.578, 1.028, 21.096], [4.559, 3.867, 21.523], [2.07, 7.806, 21.523], [2.071, 5.005, 22.481], [2.082, 1.012, 23.602], [4.579, 7.111, 23.303], [4.537, 3.54, 24.465]]}, "structure_relaxed_in_r2scan": {"lattice_angstrom": [[4.984, 0.0, 0.0], [0.0, 8.633, 0.0], [2.306, -2.189, 39.987]], "species": ["Pt", "Pt", "O", "Er", "O", "O", "Er", "Er", "Er", "O", "O", "O", "O", "O", "Ga", "Ga", "Ga", "Ga", "O", "O", "O", "O", "O", "O", "Ga", "Ga", "Ga", "Ga", "O", "O", "O", "O", "O", "O", "Ga", "Ga", "Ga", "Ga", "O", "O", "O", "O", "O", "O", "Ga", "Ga", "Ga", "Ga", "O", "O", "O", "O", "O", "O", "Ga", "Ga", "Ga", "Ga", "O", "O", "O", "O", "O", "O", "Ga", "Ga", "Ga", "Ga", "O", "O", "O", "O", "O", "O", "Ga", "Ga", "Ga", "Ga", "O", "O", "O", "O", "O", "O", "Ga", "Ga", "Ga", "Ga", "O", "O", "O", "O", "O", "O", "Ga", "Ga", "Ga", "Ga", "O", "O", "O", "O", "O", "O", "Ga", "Ga", "Ga", "Ga", "O", "O", "O", "O", "O", "Er", "Er", "Er", "O", "O", "Pt", "Pt", "Er", "O", "Er", "Er", "Er", "Pt", "Pt", "Er", "Er", "Er", "Er", "Pt", "Pt", "Er", "Er", "Er", "Er"], "cartesian_positions_angstrom": [[2.286, 2.9, -15.533], [4.803, 8.571, -15.221], [2.465, 6.182, -13.789], [2.288, 0.019, -13.682], [2.428, 2.272, -13.414], [0.088, 4.297, -13.251], [4.636, 6.372, -13.207], [4.647, 2.244, -13.012], [2.165, 4.305, -12.316], [2.88, 0.02, -11.557], [1.0, 6.469, -11.45], [0.95, 2.424, -11.238], [3.436, 5.826, -11.291], [3.512, 2.923, -11.117], [2.415, 1.503, -10.455], [2.414, 7.225, -10.292], [4.866, 5.842, -10.127], [4.883, 2.825, -9.728], [1.606, 0.097, -9.228], [4.071, 7.143, -9.049], [1.481, 5.743, -8.974], [3.941, 1.39, -8.979], [4.238, 4.431, -8.911], [1.684, 2.759, -8.848], [4.962, 8.595, -8.23], [2.457, 4.342, -8.128], [2.479, 1.458, -7.566], [0.01, 5.727, -7.455], [0.741, 7.326, -6.764], [0.744, 1.28, -6.748], [3.436, 0.003, -6.752], [3.241, 5.63, -6.723], [3.259, 3.008, -6.705], [0.981, 4.315, -6.663], [-0.0, 2.849, -5.896], [2.483, 7.211, -5.915], [4.976, 0.0, -5.34], [2.498, 4.309, -5.288], [1.728, 8.503, -4.49], [4.228, 1.56, -4.484], [1.51, 2.868, -4.477], [4.227, 4.187, -4.467], [1.735, 5.889, -4.485], [4.009, 7.195, -4.496], [2.492, 1.439, -3.657], [0.0, 5.755, -3.657], [0.0, 2.878, -3.064], [2.492, 7.194, -3.064], [0.757, 4.445, -2.24], [3.249, 2.75, -2.24], [0.979, 1.439, -2.24], [3.249, 0.128, -2.24], [0.757, 7.066, -2.24], [3.471, 5.755, -2.24], [2.492, 4.316, -1.417], [0.0, 0.0, -1.417], [2.492, 1.439, -0.823], [0.0, 5.755, -0.823], [4.228, 1.311, 0.0], [1.736, 3.006, 0.0], [4.005, 4.316, 0.0], [1.736, 5.627, 0.0], [4.228, 7.322, 0.0], [1.513, 8.633, 0.0], [0.0, 2.878, 0.823], [2.492, 7.194, 0.823], [2.492, 4.316, 1.417], [4.984, 8.633, 1.417], [3.249, 5.884, 2.24], [0.757, 4.188, 2.24], [3.471, 2.878, 2.24], [0.757, 1.567, 2.24], [3.249, 8.505, 2.24], [0.979, 7.194, 2.24], [0.0, 5.755, 3.064], [2.492, 1.439, 3.064], [0.0, 2.878, 3.657], [2.492, 7.194, 3.657], [1.732, 2.744, 4.482], [4.229, 4.448, 4.482], [1.513, 5.76, 4.493], [4.235, 7.068, 4.504], [1.736, 0.119, 4.497], [4.008, 1.434, 4.498], [2.492, 4.312, 5.296], [4.99, 8.633, 5.339], [0.001, 5.766, 5.916], [2.499, 1.42, 5.907], [3.241, 3.01, 6.712], [3.244, 5.628, 6.737], [0.965, 4.318, 6.734], [3.468, 8.608, 6.753], [0.776, 1.289, 6.746], [0.767, 7.311, 6.817], [4.971, 2.856, 7.527], [2.521, 7.174, 7.622], [2.488, 4.33, 8.119], [4.954, 8.602, 8.206], [4.174, 1.56, 8.898], [1.474, 2.945, 8.967], [4.174, 4.218, 8.999], [1.782, 5.853, 9.061], [3.973, 7.171, 9.059], [1.734, 8.526, 9.107], [2.354, 1.524, 9.812], [0.067, 5.738, 9.873], [4.851, 2.882, 10.329], [2.314, 7.254, 10.519], [0.669, 6.932, 11.237], [3.366, 2.197, 11.226], [0.945, 1.611, 11.263], [0.252, 4.403, 11.382], [3.328, 7.622, 11.967], [4.468, 0.659, 12.636], [1.995, 3.207, 12.628], [4.595, 5.933, 12.972], [2.598, 5.144, 13.212], [3.201, 1.891, 13.917], [1.552, 8.079, 14.621], [5.082, 3.013, 14.689], [2.079, 5.484, 15.272], [4.328, 5.721, 15.426], [2.262, 1.812, 15.83], [4.489, 7.703, 16.274], [4.611, 4.201, 17.124], [4.341, 1.382, 18.104], [2.062, 5.529, 18.181], [2.024, 8.34, 18.609], [2.142, 3.108, 19.476], [4.561, 6.145, 19.803], [4.56, 0.991, 20.868], [4.578, 3.818, 21.225], [2.059, 7.728, 21.283], [2.082, 4.98, 22.208], [2.086, 0.996, 23.237], [4.58, 7.089, 23.036], [4.566, 3.505, 24.112]]}}], "notes_on_the_results": {"notes": ["in cell 1 one or more of the contact's atoms have at least four O neighbours, as in their oxide, which the mixed layer's thickness can miss; the barrier is that of this reacted interface", "in cell 1 the two interfaces together hold much more O than the semiconductor's formula gives, as the search could add and remove atoms; a real contact with less O to draw on could have another barrier", "at electron barriers under 0.27 eV the Fermi level is inside r²SCAN's own conduction band, whose electrons may hold the barrier up", "in its cell the two crystals have mixed, so the interface isn't abrupt: the barrier there is that of the mixed layer found, and not of the contact's own crystal and face, and the interface energy includes the heat of that reaction, as far as this thin cell and short search let it go", "the search could add or remove atoms at the chemical potentials given, as if from a reservoir, and the interface energy includes what that gained; had the two crystals been their only source, with pure elements left over, the same cells would give −1.78 J/m², or less if those elements reacted in turn", "the bulk lattices, and any relaxation that isn't's, with its printed forces, are from older builds, which hold a lanthanide's 4f shell in the core by other PAW files: pslibrary's, with an added f projector"]}, "run_times": ["structure search with the learned potential PET-MAD (137 atoms): 696 s on 16 vCPUs (AMD EPYC).", "r²SCAN relaxation in our DFT code (137 atoms): 236 s on 16 vCPUs (Intel Xeon).", "r²SCAN single point of a contact's cell in our DFT code (137 atoms): 87 s on 32 vCPUs (AMD EPYC).", "r²SCAN single point of the bulk semiconductor in our DFT code (10 atoms): 4 s on 16 vCPUs (AMD EPYC).", "r²SCAN single points of the bulk references in our DFT code, 4 runs (2 to 12 atoms): 4 to 17 s each on 8 vCPUs (AMD EPYC, Intel Xeon).", "r²SCAN single points of the bulk references in our DFT code, 2 runs (1 to 4 atoms): 4 to 7 s each on 16 vCPUs (AMD EPYC)."]}